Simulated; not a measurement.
{"series": "Ions by the loss of L from SiCl4L (L neutral), in the gas", "what_changes": "the ligand L", "about": "These values are gathered from the members' own records, and the series may have further members that aren't given here. A pair of members is compared in the methods that have both. The methods disagree on it if two put it in opposite orders, each by more than any stated margin, and it's otherwise too close to tell if one is within that margin. Signs are counted likewise. A percentage is null where the mean size is within the margin. Agreement between methods doesn't show that they're right.", "quantities": [{"quantity": "the threshold at 0 K of dissociative ionisation, in eV", "methods_and_checks": ["A threshold is the least energy that an electron has to bring for the parts at rest, with no barrier or resonance calculated, and a negative one means that the step gives out energy. Single points in PySCF, in a triple-zeta basis with diffuse functions (quadruple zeta for CCSD(T)), on ωB97X-D3(BJ) structures, with a shared spin–orbit shift and, unless the value is vertical, zero-point energy. A member may never have been made. Each ion has the lowest form that any start reached. Other isomers weren't searched for, and may lie lower. The check that follows covers only the members that are marked as within it. On 16 measured thresholds of dissociative ionisation (of halomethanes, three hydrides and three carbonyls), ωB97M-V is off by a mean of 0.25 eV (2.1%), which passes the limit of 3% that was set beforehand, as do its trends."], "members": [{"member": "e⁻ + SiCl4(PMe3) → SiCl4⁺ + PMe3 + 2 e⁻ (L = PMe3, trimethylphosphine)", "ωB97M-V": 11.52, "PBE0-D3(BJ)": 11.53, "r²SCAN-D4": 11.35, "B2GP-PLYP-D3(BJ)": 11.6}, {"member": "e⁻ + SiCl4(NHMe2) → SiCl4⁺ + HNMe2 + 2 e⁻ (L = NHMe2, dimethylamine)", "ωB97M-V": 11.56, "PBE0-D3(BJ)": 11.39, "r²SCAN-D4": 11.28, "B2GP-PLYP-D3(BJ)": 11.55, "CCSD(T)": 11.72}], "agreement": {"margin": 0.05, "all methods": {"on_each_member's_sign": {"agree": 2, "disagree": 0}, "on_each_pair's_order": {"agree": 0, "disagree": 0, "too_close_to_tell": 1}}, "PBE0-D3(BJ) against ωB97M-V": {"on_each_member's_sign": {"agree": 2, "disagree": 0}, "on_each_pair's_order": {"agree": 0, "disagree": 0, "too_close_to_tell": 1}, "mean_difference": -0.08, "mean_absolute_difference_as_percent_of_the_mean_size": 0.8, "mean_absolute_difference_in_changes_between_members_as_percent_of_their_mean_size": null}, "r²SCAN-D4 against ωB97M-V": {"on_each_member's_sign": {"agree": 2, "disagree": 0}, "on_each_pair's_order": {"agree": 0, "disagree": 0, "too_close_to_tell": 1}, "mean_difference": -0.225, "mean_absolute_difference_as_percent_of_the_mean_size": 1.9, "mean_absolute_difference_in_changes_between_members_as_percent_of_their_mean_size": null}, "B2GP-PLYP-D3(BJ) against ωB97M-V": {"on_each_member's_sign": {"agree": 2, "disagree": 0}, "on_each_pair's_order": {"agree": 0, "disagree": 0, "too_close_to_tell": 1}, "mean_difference": 0.035, "mean_absolute_difference_as_percent_of_the_mean_size": 0.4, "mean_absolute_difference_in_changes_between_members_as_percent_of_their_mean_size": null}}}, {"quantity": "the threshold at 0 K of dissociative attachment, with the electron on what remains, in eV", "methods_and_checks": ["A threshold is the least energy that an electron has to bring for the parts at rest, with no barrier or resonance calculated, and a negative one means that the step gives out energy. Single points in PySCF, in a triple-zeta basis with diffuse functions (quadruple zeta for CCSD(T)), on ωB97X-D3(BJ) structures, with a shared spin–orbit shift and, unless the value is vertical, zero-point energy. A member may never have been made. Each ion has the lowest form that any start reached. Other isomers weren't searched for, and may lie lower. Thresholds of attachment aren't checked against measurements."], "members": [{"member": "e⁻ + SiCl4(PMe3) → SiCl4⁻ + PMe3 (L = PMe3, trimethylphosphine)", "ωB97M-V": -0.52, "PBE0-D3(BJ)": -0.45, "r²SCAN-D4": -0.61, "B2GP-PLYP-D3(BJ)": -0.41}, {"member": "e⁻ + SiCl4(NHMe2) → SiCl4⁻ + HNMe2 (L = NHMe2, dimethylamine)", "ωB97M-V": -0.48, "PBE0-D3(BJ)": -0.59, "r²SCAN-D4": -0.69, "B2GP-PLYP-D3(BJ)": -0.46, "CCSD(T)": -0.37}], "agreement": {"margin": 0.05, "all methods": {"on_each_member's_sign": {"agree": 2, "disagree": 0}, "on_each_pair's_order": {"agree": 0, "disagree": 0, "too_close_to_tell": 1}}, "PBE0-D3(BJ) against ωB97M-V": {"on_each_member's_sign": {"agree": 2, "disagree": 0}, "on_each_pair's_order": {"agree": 0, "disagree": 0, "too_close_to_tell": 1}, "mean_difference": -0.02, "mean_absolute_difference_as_percent_of_the_mean_size": 18.0, "mean_absolute_difference_in_changes_between_members_as_percent_of_their_mean_size": null}, "r²SCAN-D4 against ωB97M-V": {"on_each_member's_sign": {"agree": 2, "disagree": 0}, "on_each_pair's_order": {"agree": 0, "disagree": 0, "too_close_to_tell": 1}, "mean_difference": -0.15, "mean_absolute_difference_as_percent_of_the_mean_size": 30.0, "mean_absolute_difference_in_changes_between_members_as_percent_of_their_mean_size": null}, "B2GP-PLYP-D3(BJ) against ωB97M-V": {"on_each_member's_sign": {"agree": 2, "disagree": 0}, "on_each_pair's_order": {"agree": 0, "disagree": 0, "too_close_to_tell": 1}, "mean_difference": 0.065, "mean_absolute_difference_as_percent_of_the_mean_size": 13.0, "mean_absolute_difference_in_changes_between_members_as_percent_of_their_mean_size": null}}}]}